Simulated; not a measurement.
{"material": "amorphous Si₆₉H₃₁ at 1.891 g/cm³", "family": "covalent amorphous films", "design": {"base": "Si", "second": "H", "second_percent": 31, "third": null, "third_percent": 0, "fourth": null, "fourth_percent": 0, "packing": 87}, "nominal_atomic_percent": {"H": 31.0, "Si": 69.0}, "method": "One cell of this glass, which learned potentials quenched from the melt and DFT then relaxed. One cell's values scatter about the glass's. Springs hindered gas molecules from forming while it was hot, and where there is Si they also hinder any O from bonding to C or H. The density is an input. So fast a quench leaves far more dangling bonds than a real film has, and the composition may really crystallise or unmix. VASP then calculated the cells in r²SCAN+rVV10 at one k-point, without spin. A learned potential proposes how the ions follow a strain or a field, and directions in which it slides are pinned. That can leave one cell's modulus a fifth too high. The moduli are Voigt's averages, an upper bound. Neighbours are counted within 0.4 Å of the sum of their covalent radii but not across four-membered rings, and their means are over the atoms other than hydrogen. The mean bond length averages each kind of bond's median, and leaves out bonds to hydrogen. The formation energy is from the elements' crystals and molecules, with no correction. The electrons' responses are plain r²SCAN's. The spectrum is of independent electrons on a finer mesh, with the empty bands raised by HSE06's shift. The index is at 633 nm, from ε∞ in a finite field, with that spectrum's dispersion.", "check_against_measurements": {"summary": "Against measurements on deposited films, at their measured densities, this method's mean error, and its root-mean-square error in a change, were: Young's modulus 15% high and 31% (9 cases, and 4 with no value); index 31% high and 76% (10 cases, and 7 with no value); dielectric constant κ 4% low and 23% (13 cases, and 1 with no value). Over amorphous materials of all sorts, they were 1% high and 2% for 50 bond lengths, and 1% high and 13% for 53 coordination numbers. The index did no better than predicting no change. No formation energy or thermal conductivity was compared.", "properties": {"Young's modulus": {"bar": "missed, with an error in a change of 31%, against a bar of 22% and 143% for predicting no change", "least_change_taken_as_resolved": "37%"}, "dielectric constant κ": {"bar": "missed, with an error in a change of 23%, against a bar of 15% and 40% for predicting no change", "least_change_taken_as_resolved": "27%"}, "mean bond length": {"bar": "missed, with an error in a change of 2.7% among films, against a bar of 2% and 22% for predicting no change", "least_change_taken_as_resolved": "4%"}, "mean coordination number": {"bar": "missed, with an error in a change of 13% (15% among films), against a bar of 10% and 69% for predicting no change", "least_change_taken_as_resolved": "17%"}}, "failed": {"refractive index": "an error in a change of 76%, against a bar of 3.5% and 18% for predicting no change"}}, "atoms_in_the_cell": {"H": 40, "Si": 89}, "density_g_per_cm3": 1.891, "youngs_modulus_gpa": 60.658, "mean_coordination": 3.966, "mean_bond_length_angstrom": 2.366, "formation_energy_ev_per_atom": 0.216, "pressure_gpa": -0.811, "bulk_modulus_gpa": 37.786, "shear_modulus_gpa": 24.609, "failures": [], "structure_from_the_learned_potential": {"cubic_cell_side_angstrom": 13.065, "positions_angstrom": {"H": [[2.046, 0.752, 5.997], [10.346, 3.737, 3.271], [12.193, 8.238, 2.096], [9.412, 1.453, 12.178], [1.631, 0.809, 9.909], [3.331, 0.138, 2.279], [2.956, 11.325, 13.004], [0.787, 1.401, 12.45], [12.671, 11.615, 2.041], [9.197, 12.08, 1.644], [10.005, 12.348, 4.217], [12.162, 10.629, 11.604], [0.766, 1.163, 1.67], [5.28, 11.015, 11.929], [3.549, 1.663, 12.559], [11.283, 0.115, 12.854], [9.986, 8.371, 2.43], [12.75, 7.936, 12.795], [8.743, 2.923, 6.214], [11.749, 10.915, 5.626], [11.079, 8.851, 11.941], [5.506, 1.342, 0.467], [10.547, 1.726, 4.36], [9.457, 12.083, 11.761], [7.121, 3.375, 1.207], [0.752, 12.01, 10.7], [11.829, 7.245, 10.454], [5.196, 0.191, 2.443], [2.708, 12.508, 10.36], [12.138, 11.388, 8.639], [7.271, 11.614, 0.286], [12.419, 0.306, 4.717], [8.87, 1.409, 9.809], [1.624, 0.784, 3.783], [7.742, 1.093, 12.821], [4.357, 10.065, 1.515], [10.872, 2.318, 9.181], [10.497, 1.119, 6.684], [1.402, 12.378, 7.824], [8.136, 8.972, 1.203]], "Si": [[9.071, 11.868, 5.277], [4.923, 9.371, 2.711], [4.448, 10.173, 9.109], [13.019, 7.619, 3.179], [11.87, 3.094, 0.18], [3.025, 8.396, 12.424], [4.78, 9.495, 11.309], [4.323, 4.546, 11.629], [11.267, 6.59, 4.381], [9.718, 7.974, 7.597], [0.783, 5.327, 11.345], [3.098, 3.019, 12.996], [6.165, 2.279, 8.73], [8.101, 4.272, 6.162], [4.519, 6.602, 13.036], [7.686, 6.3, 2.583], [6.568, 0.667, 2.744], [5.5, 7.167, 2.163], [9.205, 7.476, 9.775], [12.27, 8.543, 7.689], [12.078, 5.854, 9.965], [0.973, 11.057, 2.276], [6.363, 10.585, 7.84], [7.416, 11.795, 9.596], [12.835, 3.284, 5.932], [8.034, 0.829, 8.718], [9.341, 7.775, 3.633], [5.729, 7.268, 6.54], [9.713, 9.035, 11.402], [12.026, 1.685, 4.323], [5.356, 12.248, 6.406], [3.515, 5.759, 9.682], [10.973, 12.231, 9.031], [0.814, 8.973, 9.495], [0.47, 4.312, 2.719], [0.772, 2.009, 9.847], [2.899, 1.832, 6.551], [6.891, 12.553, 4.714], [6.128, 4.17, 7.394], [8.017, 4.784, 11.286], [7.569, 8.827, 6.746], [2.865, 5.887, 5.853], [3.309, 9.441, 4.424], [11.628, 1.258, 9.913], [12.858, 2.192, 2.135], [11.005, 5.267, 0.633], [2.568, 9.453, 7.993], [13.003, 6.312, 7.838], [8.389, 9.63, 4.739], [5.562, 6.116, 8.548], [5.005, 4.855, 5.426], [9.462, 11.21, 10.555], [1.246, 3.001, 7.756], [1.346, 6.255, 1.86], [6.988, 4.617, 4.073], [3.488, 3.15, 4.589], [4.521, 0.812, 7.901], [1.488, 4.341, 4.746], [7.714, 11.978, 1.66], [1.851, 10.341, 0.129], [12.955, 10.107, 5.987], [1.703, 11.291, 6.848], [10.881, 1.341, 12.117], [11.655, 5.263, 6.288], [9.629, 5.576, 7.36], [12.972, 6.49, 0.029], [2.394, 12.68, 3.299], [4.018, 3.411, 2.204], [7.079, 6.64, 10.186], [6.263, 7.859, 11.948], [6.373, 3.001, 2.447], [0.527, 10.641, 11.222], [5.768, 12.413, 11.121], [9.707, 13.045, 7.238], [3.999, 12.404, 9.65], [2.042, 5.186, 7.924], [0.908, 2.898, 12.08], [6.233, 3.197, 10.989], [3.535, 8.097, 6.28], [1.001, 9.469, 3.994], [8.711, 5.88, 0.35], [11.261, 4.861, 2.884], [9.828, 5.196, 9.752], [3.36, 11.632, 5.216], [6.359, 1.259, 12.328], [3.674, 5.758, 2.172], [1.964, 7.245, 10.665], [8.281, 8.192, 13.01], [6.816, 10.606, 3.349]]}}, "structure_relaxed_by_dft": {"cubic_cell_side_angstrom": 13.065, "positions_angstrom": {"H": [[2.026, 0.721, 6.044], [10.294, 3.759, 3.278], [12.161, 8.224, 2.076], [9.402, 1.497, 12.093], [1.742, 0.865, 9.871], [3.282, 0.23, 2.275], [2.972, 11.4, 13.006], [0.837, 1.328, 12.458], [12.659, 11.637, 2.001], [9.174, 12.052, 1.64], [9.991, 12.325, 4.226], [12.177, 10.642, 11.611], [0.738, 1.149, 1.662], [5.26, 11.067, 11.933], [3.637, 1.76, 12.878], [11.233, 0.115, 12.837], [10.002, 8.343, 2.392], [12.806, 7.937, 12.827], [8.782, 2.9, 6.237], [11.748, 10.93, 5.584], [11.174, 8.848, 11.898], [5.542, 1.233, 0.471], [10.495, 1.68, 4.35], [9.409, 12.101, 11.735], [7.014, 3.386, 1.18], [0.737, 12.049, 10.671], [11.937, 7.246, 10.395], [5.174, 0.143, 2.453], [2.701, 12.434, 10.391], [12.086, 11.33, 8.582], [7.229, 11.627, 0.276], [12.381, 0.239, 4.739], [8.888, 1.325, 9.856], [1.558, 0.809, 3.82], [7.779, 1.012, 12.735], [4.364, 10.085, 1.455], [10.925, 2.278, 9.128], [10.452, 1.113, 6.669], [1.42, 12.337, 7.852], [8.161, 9.033, 1.195]], "Si": [[9.044, 11.839, 5.272], [4.907, 9.362, 2.65], [4.421, 10.143, 9.043], [12.993, 7.601, 3.157], [11.885, 3.094, 0.167], [3.024, 8.423, 12.411], [4.773, 9.551, 11.265], [4.279, 4.634, 11.738], [11.253, 6.599, 4.394], [9.707, 7.954, 7.558], [0.893, 5.298, 11.347], [3.071, 3.116, 0.117], [6.164, 2.28, 8.78], [8.137, 4.252, 6.188], [4.686, 6.749, 12.953], [7.637, 6.301, 2.57], [6.539, 0.671, 2.735], [5.376, 7.099, 2.12], [9.275, 7.485, 9.757], [12.275, 8.528, 7.609], [12.191, 5.833, 9.944], [0.963, 11.09, 2.256], [6.341, 10.543, 7.791], [7.408, 11.732, 9.555], [12.751, 3.185, 5.999], [8.023, 0.802, 8.754], [9.335, 7.756, 3.595], [5.655, 7.205, 6.532], [9.794, 9.036, 11.389], [11.982, 1.618, 4.324], [5.342, 12.251, 6.397], [3.491, 5.77, 9.695], [10.972, 12.224, 9.009], [0.779, 8.982, 9.461], [0.445, 4.267, 2.764], [0.818, 2.024, 9.895], [2.856, 1.81, 6.623], [6.871, 12.549, 4.702], [6.166, 4.178, 7.451], [8.01, 4.846, 11.274], [7.519, 8.771, 6.691], [2.883, 5.89, 5.514], [3.309, 9.489, 4.372], [11.678, 1.236, 9.903], [12.833, 2.176, 2.142], [11.047, 5.288, 0.643], [2.538, 9.401, 7.927], [13.053, 6.3, 7.781], [8.364, 9.598, 4.706], [5.562, 6.117, 8.592], [5.109, 4.835, 5.454], [9.467, 11.204, 10.542], [1.223, 3.038, 7.798], [1.363, 6.206, 1.923], [7.037, 4.578, 4.081], [3.487, 3.128, 4.747], [4.518, 0.817, 7.922], [1.402, 4.2, 4.807], [7.687, 11.979, 1.655], [1.877, 10.389, 0.111], [12.962, 10.128, 5.936], [1.708, 11.287, 6.825], [10.876, 1.356, 12.092], [11.666, 5.234, 6.276], [9.667, 5.564, 7.381], [13.047, 6.481, 0.018], [2.357, 12.734, 3.292], [3.985, 3.55, 2.393], [7.126, 6.732, 10.14], [6.344, 7.999, 11.872], [6.332, 3.009, 2.464], [0.538, 10.669, 11.195], [5.755, 12.406, 11.046], [9.667, 13.035, 7.23], [3.955, 12.365, 9.611], [2.122, 5.219, 7.792], [0.936, 2.854, 12.132], [6.201, 3.241, 11.049], [3.487, 8.079, 6.184], [0.995, 9.469, 3.944], [8.738, 5.917, 0.349], [11.245, 4.854, 2.903], [9.903, 5.219, 9.778], [3.343, 11.671, 5.192], [6.376, 1.238, 12.313], [3.551, 5.853, 2.967], [1.965, 7.301, 10.648], [8.34, 8.244, 13.007], [6.785, 10.595, 3.336]]}}, "run_times": ["melt and quenches on learned NEPs in LAMMPS, and an anneal on PET-MAD-S 1.6, 6 runs (129 atoms): 3,965 to 6,045 s each on 4 vCPUs (AMD EPYC, Intel Xeon).", "r²SCAN+rVV10 relaxation in VASP, 6 runs (129 atoms): 299 to 758 s each on 16 vCPUs (AMD EPYC, Intel Xeon).", "r²SCAN response to a field in VASP, 4 runs (129 atoms): 879 to 1,110 s each on 16 vCPUs (AMD EPYC, Intel Xeon).", "r²SCAN+rVV10 force constants in VASP, 4 runs (129 atoms): 390 to 660 s each on 16 vCPUs (AMD EPYC, Intel Xeon).", "r²SCAN+rVV10 elastic constants in VASP, 6 runs (129 atoms): 855 to 1,353 s each on 16 vCPUs (AMD EPYC, Intel Xeon).", "HSE06 levels in VASP, 4 runs (129 atoms): 54 to 115 s each on 16 vCPUs (AMD EPYC, Intel Xeon).", "r²SCAN optical spectrum in VASP, 4 runs (129 atoms): 250 to 530 s each on 16 vCPUs (AMD EPYC, Intel Xeon)."]}